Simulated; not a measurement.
{"formula": "K2La2PaS6", "space_group": "C2/m", "property": "orbital make-up of the electronic states", "method": {"name": "r²SCAN+rVV10, with Löwdin's projections of the states", "program": "our DFT code", "known_error": "In our tests on 61 crystals, our DFT code and VASP agreed within 0.05 eV on a centre and 1 point on a share nine times in ten, but another choice of orbitals often changes a share by 10 to 60% of itself, and typically moves a centre by 0.1 eV, or by 0.3 for an early metal's d and 0.7 for a metal's p."}, "notes": ["Our DFT code projects the states on free atoms' orbitals, made orthogonal by Löwdin's method, and our own script averages over energy, so counts and shares are approximate.", "A shell's centre is the mean energy of the middle 80% of its filled states, over all its element's atoms, and its marks are the means around their 10% and 90% points. Its count includes its share of the bonds, so a formally empty shell has one too.", "Energies are from the valence-band top, and states are counted down to −12 eV, or −17 for K 3p, La 5d, Pa 6d and S 3p. A shell may have gaps between its marks, so its centre is a mean and needn't be a level. Weight in a distant band can pull a mark far out, and the centre too.", "In reality the 5f states of Pa are much changed by spin–orbit coupling and by correlation, which are left out, so their figures are only a rough guide.", "The shares of the highest filled and the lowest empty state are means over any states that are degenerate with them. Those within 0.3 eV can differ, since a flatter band nearby can outweigh that state.", "The rest of the states lies in shells that aren't named, such as most elements' outer s, or in no orbital, as between the atoms. Most metals' empty p shells aren't projected on, so their neighbours' counts and shares take in part of that weight.", "The d shells of La and Pa are wide enough to take in part of the neighbours' states, so their weight in the filled states can be too high.", "The f shell of La is empty in the free atom, so its count is mixed in from other states, and its weight in the filled states depends much on the projection.", "r²SCAN puts the empty f levels of La too low, so their share of the lowest empty states can be too high.", "The remaining notes are on the crystal's structure and ground state.", "Few compounds of Pa have been made, so a missing competing phase is likelier than usual.", "A partly filled 5f shell has several states in r²SCAN, and a calculation can end in one that is up to 0.1 eV per atom above the lowest, with another gap and another ranking of the magnetic orders.", "r²SCAN puts the filled 5f levels of protactinium too high and the empty ones too low, so the real gap may be much wider than r²SCAN's.", "With spin–orbit coupling a gap in r²SCAN+rVV10 is usually too narrow, so it needn't be nearer the real one than the gap without.", "r²SCAN+rVV10 can choose the wrong magnetic order, or give one to a crystal that really has none."], "caution": "The crystal's structure or ground state is in some doubt; see the notes after the results.", "structure": {"cell": {"a": 7.325, "b": 12.548, "c": 7.701, "beta": 108.51}, "sites": [["K", "4g", 0, 0.1698, 0], ["La", "4h", 0, 0.3349, 0.5], ["Pa", "2c", 0, 0, 0.5], ["S", "4i", 0.2446, 0, 0.2961], ["S", "8j", 0.2257, 0.1611, 0.7029]], "relaxed_in": "r²SCAN+rVV10", "starting_structure": "a calculated one from the Alexandria database"}, "values": {"filled_shells": {"K 3p": {"electrons_per_atom": 6.0, "centre_eV": -14.73, "lower_mark_eV": -14.8, "upper_mark_eV": -14.6}, "La 5d": {"electrons_per_atom": 1.7, "centre_eV": null, "lower_mark_eV": null, "upper_mark_eV": -3.0}, "La 4f": {"electrons_per_atom": 0.2, "centre_eV": -2.83, "lower_mark_eV": -3.8, "upper_mark_eV": -2.4}, "Pa 6d": {"electrons_per_atom": 2.3, "centre_eV": null, "lower_mark_eV": null, "upper_mark_eV": -3.3}, "Pa 5f": {"electrons_per_atom": 1.8, "centre_eV": -1.29, "lower_mark_eV": -3.2, "upper_mark_eV": 0.0}, "S 3p": {"electrons_per_atom": 4.7, "centre_eV": -3.34, "lower_mark_eV": -4.3, "upper_mark_eV": -2.6}}, "shares_within_0.3_eV_of_the_valence_band_top_percent": {"Pa 5f": 95, "La 5d": 3, "S 3p": 1, "La 4f": 1, "the rest": 1}, "shares_within_0.3_eV_of_the_conduction_band_bottom_percent": {"Pa 5f": 45, "La 5d": 31, "S 3p": 6, "Pa 6d": 6, "La 4f": 4, "the rest": 7}, "shares_of_the_highest_filled_state_percent": {"Pa 5f": 99, "La 4f": 1}, "shares_of_the_lowest_empty_state_percent": {"La 5d": 54, "Pa 6d": 20, "S 3p": 12, "the rest": 14}, "other_spins_edge_below_the_valence_band_top_eV": 2.29, "other_spins_edge_above_the_conduction_band_bottom_eV": 0.08, "top_and_bottom_have_opposite_spins": false}, "ground_state": {"method": "r²SCAN+rVV10", "program": "our DFT code", "energy_above_hull_meV_per_atom": 57, "magnetic_order": "ferromagnetic", "kind_of_order_is_decided_in_this_method": false}, "notes_on_the_results": {"notes": ["Part of La 5d lies far down, among the s bands, which pull its lower mark down to −12.7 eV, and can pull its centre too, which comes out at −4.57 eV, so neither is given as a value.", "Part of Pa 6d lies far down, among the s bands, which pull its lower mark down to −13.1 eV, and can pull its centre too, which comes out at −5.30 eV, so neither is given as a value.", "The highest energy at which K 3p holds most of the states is −14.64 eV, and the next band begins 1.05 eV above that.", "The remaining notes are on the crystal's structure and ground state.", "The ground state's moments on protactinium are the spins alone, without the orbital moments that spin–orbit coupling brings. The real moments on protactinium, and their order, may be quite different, or they may vanish.", "The magnetic order is undecided, since the lowest states are too close to rank with confidence."]}, "run_times": {"this_property": ["Our DFT code, r²SCAN+rVV10 single point with density of states (11 atoms, 100 k-points, 648-point k-mesh for the density of states, spin-polarised): 1.7 min on 16 vCPUs (Intel Xeon)."]}}